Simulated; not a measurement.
{"formula": "NdB3O6", "space_group": "C2/c", "property": "point defect", "of": {"defect": "interstitial H"}, "method": {"name": "r²SCAN supercell at one k-point, searched from several starting structures in PBEsol, corrected for its size, and set against HSE06's band edges", "program": "VASP 6.6.1, with our DFT code for the band edges and the permittivity, and pydefect 0.10.1 for the correction", "known_error": "Hydrogen's levels were 0.07 eV from measured ones on average in eight semiconductors, though in wide gaps it came out deep where a shallow state is also seen; formation energies were 0.5 eV off for Schottky and Frenkel pairs, nearly all in halides, and a like calculation of neutral oxygen vacancies was 0.8 eV off."}, "notes": ["Charges from +1 to −1 were calculated, in a supercell of 80 atoms whose images lie 9.8 Å apart. There, at one mean-value k-point, away from Γ, VASP relaxed eleven defect structures with PBEsol, and then, with r²SCAN, the best at each charge that the defect held. A relaxation stops, often at its first step in the second functional, once it is predicted to gain under 4 meV more in the first or 8 meV in the second, and that gain is counted. One that runs out of steps may have up to 50 meV left. The size correction (after Kumagai and Oba) uses a static permittivity of 7.7 to 8.6 by axis.", "Aligned by the mean electrostatic potential, HSE06's valence-band top lies 0.86 eV below r²SCAN's, and its conduction-band bottom 0.28 eV above r²SCAN's, whose gap is 6.24 eV with the supercell's settings. The 4f electrons of Nd are held in the core, so any band edge, level or trapping that they would bring is left out. Unless it is said below, a deep level stays put while those edges move, so its depth changes by that edge's shift.", "Only its likeliest places were calculated, so a lower one may have been missed. Only the nearest neighbours are listed, so longer bonds may be left out. HSE06 often makes so wide a gap too narrow, by a few tenths of an eV or, in the widest, by over 2 eV, so levels may lie further from one edge or both than is given, and one just inside the true gap may be missed. The edges' error also passes into the formation energies of charged states, and of those with a shallow or localised carrier.", "The remaining notes are on the crystal's structure and ground state.", "A real form can lie above another if it is made at high pressure or temperature. DFT can also misrank two forms, as r²SCAN puts rutile above anatase, and hcp Co above bcc.", "Nd is calculated as trivalent, with its 4f electrons held in the core, so their moment and levels are left out. Its PAW file is pslibrary's, regenerated with an added f projector that was set by agreement with VASP.", "The gap in r²SCAN is usually too narrow, but the 4f levels that are left out, above all Pr's and Tb's, can really lie inside a wide gap, and make the real one narrower still."], "caution": "Some of these results are doubtful; see the notes after them.", "values": {"host_band_gap_eV": 7.38, "stable_charges": [1, -1], "transition_levels": [{"charges": "+1/-1", "above_valence_band_eV": 3.58, "below_conduction_band_eV": 3.8}], "formation_energy_with_fermi_level_at_valence_band_top_eV": {"+1": -1.7, "-1": 5.46}, "formation_energy_with_fermi_level_in_mid_gap_eV": 1.77, "growth_for_these_energies": {"favours_the_defect": "most", "chemical_potentials_from_elements_at_0_K_eV": {"H": -0.71}, "in_equilibrium_with": ["H₂ gas at 1000 K and 1 bar"]}}, "structure": {"cell": {"a": 9.8, "b": 8.102, "c": 6.37, "beta": 126.56}, "sites": [["Nd", "4e", 0, 0.1984, 0.25], ["B", "4e", 0, 0.7791, 0.25], ["B", "8f", 0.2254, 0.433, 0.0839], ["O", "8f", 0.1022, 0.3123, 0.9926], ["O", "8f", 0.1056, 0.1118, 0.712], ["O", "8f", 0.2006, 0.4121, 0.5009]], "relaxed_in": "r²SCAN", "starting_structure": "a measured one from the Crystallography Open Database"}, "ground_state": {"method": "r²SCAN", "program": "our DFT code", "energy_above_hull_meV_per_atom": 11, "magnetic_order_without_4f_moments": "none"}, "notes_on_the_results": {"notes": ["The level (+1/−1) takes more than one electron at once (negative U), and there the charge 0 lies 1.08 eV higher with its hole self-trapped (and its self-interaction taken out).", "At a charge of +1, it has 1 O at 1.00 Å. At a charge of −1, it has 1 B at 1.23 Å, and one O atom has moved 0.8 Å away from it.", "These further numbers aren't settled. The distortion that traps the hole costs 2.24 eV, so that its light would peak at 2.64 eV.", "With the Fermi level at the valence-band top, the formation energy is 2.96 eV at a charge of 0. By these runs that charge is never stable.", "H₂ is taken as no richer than at 1000 K and 1 bar, and all else is at 0 K. Steam and hydrogen's other gaseous compounds are counted only as solids at 0 K, so in a crystal that hydrogen reduces easily the true formation energy is higher. With the Fermi level less than 1.70 eV above the valence-band top, or less than 1.92 eV below the conduction-band bottom, its energy is below zero, so it would form until it had pushed the Fermi level back.", "The remaining notes are on the crystal's structure and ground state.", "The crystal lies 11 meV per atom above another structure of this formula, one from the Materials Project in space group Pnma."]}, "run_times": {"this_property": ["Our DFT code, r²SCAN single point (20 atoms, 48 k-points): 6 s on 4 vCPUs (AMD EPYC).", "Our DFT code, HSE06 single point with band energies (20 atoms, 3×3×3 k-mesh, bands at 5 k-points): 58 s on 16 vCPUs (AMD EPYC).", "Our DFT code, r²SCAN single point with band energies (20 atoms, 100 k-points, bands at 4 k-points): 16 s on 4 vCPUs (AMD EPYC).", "Our DFT code, r²SCAN DFPT Γ-point phonons, permittivity and Born charges with their ground state (20 atoms, 48 k-points): 4.6 min on 16 vCPUs (AMD EPYC).", "pydefect, finite-size charge corrections, 21 runs: 2 to 5 s each on 4 vCPUs, summing to 61 s.", "Its runs, timed or not, include those on the perfect crystal, and any on an element, but not those behind its hull of competing phases."]}}